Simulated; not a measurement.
{"formula": "YScRuIr", "space_group": "F-43m", "property": "Bader charges", "method": {"name": "r²SCAN, with Bader's analysis of the density", "program": "our DFT code", "known_error": "In our tests on over 100 crystals, our DFT code's and VASP's mean charges of an element differed by 0.01 e in the median, and by about 0.3 e at most, in perchlorates, where our DFT code's match a calculation with all the electrons."}, "notes": ["A Bader charge is not an oxidation state: in a salt it's usually smaller, and in an alloy it also counts how the atoms share the space.", "Our own script averages the atoms' charges, and gives any maximum of the density on a bond between two like atoms of a non-metal or metalloid to those atoms.", "Electrons between the atoms, as in an electride, count as an atom's unless the density has a maximum there.", "The values leave out spin–orbit coupling."], "values": {"mean_charges_e": {"Y": 1.58, "Sc": 1.57, "Ru": -1.22, "Ir": -1.93}, "mean_basin_volumes_Å3": {"Y": 13.2, "Sc": 10.3, "Ru": 22.5, "Ir": 26.1}}, "structure": {"cell": {"a": 6.605}, "sites": [["Y", "4a", 0, 0, 0], ["Sc", "4b", 0.5, 0.5, 0.5], ["Ru", "4c", 0.25, 0.25, 0.25], ["Ir", "4d", 0.75, 0.75, 0.75]], "relaxed_in": "r²SCAN", "starting_structure": "a calculated one from the Alexandria database"}, "ground_state": {"method": "r²SCAN", "program": "our DFT code", "energy_above_hull_meV_per_atom": 58, "magnetic_order": "none"}, "run_times": {"this_property": ["Our DFT code, r²SCAN single point with Bader charges (4 atoms, 14×14×14 k-mesh): 9 s on 4 vCPUs (AMD EPYC)."]}}